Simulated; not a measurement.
{"formula": "CrB2", "space_group": "P6/mmm", "property": "the elastic constants, and the bulk, shear and Young's moduli", "method": {"name": "small strains, starting from the crystal as relaxed in revTPSS", "program": "VASP 6.6.1", "run_in": "revTPSS", "as_run": ["VASP strained the relaxed crystal, in revTPSS."], "in_general": "The cell is strained slightly along each independent direction, its atoms are relaxed, and the elastic constants are read from the stresses, in the ground state's own method and magnetic order. The moduli are Hill's means for a dense polycrystal at 0 K. They say how a perfect crystal gives at first, and nothing of when it yields or breaks. Our DFT code, VASP or ABINIT gives the forces and stresses, and our own scripts fit the constants to them. Outside our DFT code they also relax the atoms, and they correct VASP's stress for its cutoff."}, "notes": ["VASP strained the relaxed crystal, in revTPSS."], "structure": {"cell": {"a": 2.947, "c": 3.015}, "sites": [["Cr", "1a", 0, 0, 0], ["B", "2d", "1/3", "2/3", 0.5]], "relaxed_in": "revTPSS", "starting_structure": "a measured one from the Crystallography Open Database"}, "values": {"bulk_modulus_in_GPa": 268, "shear_modulus_in_GPa": 210, "Young's_modulus_in_GPa": 500}, "notes_on_the_results": {"notes": ["Elastic constants in GPa (atoms relaxed under strains of about 2%, x along a and y in the plane of a and b, averaged over magnetic domains): C₁₁ = 631, C₁₂ = 130, C₁₃ = 118, C₃₃ = 451, C₄₄ = 182.", "A polycrystal, by Hill's mean: bulk modulus 268 GPa, shear modulus 210 GPa, Young's modulus 500 GPa, Poisson's ratio 0.19."]}, "run_times": {"this_calculation": ["The learned potential PET-OMat, finite-difference Hessian to precondition DFT's relaxation, 7 runs (6 atoms): 8 to 10 s each on 4 vCPUs (AMD EPYC), summing to 64 s.", "VASP, revTPSS relaxation in a fixed cell for the elastic constants, 7 runs (6 atoms, 7,084 k-points, spin-polarised): from 21 min to 83 min (both of those: 2 steps) on 32 vCPUs, summing to 4.0 h.", "Together these used 129 vCPU-hours."]}}